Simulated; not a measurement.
{"formula": "Ba2BiSbO6", "space_group": "C2/m", "property": "point defect", "of": {"defect": "Sm on Bi's site"}, "method": {"name": "r²SCAN supercell at one k-point, searched from several starting structures in PBEsol, corrected for its size, and set against HSE06's band edges, with the 4f electrons of Sm held in the core, as many as Sm³⁺ has", "program": "VASP 6.6.1, with our DFT code for the band edges and the permittivity, and pydefect 0.10.1 for the correction", "known_error": "This sort of defect wasn't checked systematically, but donors' levels deeper than 0.1 eV were 0.4 eV from measured ones on average, and anion vacancies' 0.6 eV; any level at which the 4f shell of Sm gains or loses an electron is missing, and so is any charge that needs one; formation energies were 0.5 eV off for Schottky and Frenkel pairs, nearly all in halides, and a like calculation of neutral oxygen vacancies was 0.8 eV off."}, "notes": ["Charges from +2 to −2 were calculated, in a supercell of 60 atoms whose images lie 10.5 Å apart. There, at one mean-value k-point, away from Γ, VASP relaxed 16 defect structures with PBEsol, and then, with r²SCAN, the best at each charge that the defect held. A relaxation stops, often at its first step in the second functional, once it is predicted to gain under 4 meV more in the first or 8 meV in the second, and that gain is counted. One that runs out of steps may have up to 50 meV left. The size correction (after Kumagai and Oba) uses a static permittivity of 28 to 32 by axis.", "The 4f electrons of Sm are held in the core, so any band edge, level or trapping that they would bring is left out.", "O₂ is taken as no richer than at 1000 K and 1 bar, and all else is at 0 K.", "The remaining notes are on the crystal's structure and ground state.", "With spin–orbit coupling a gap in r²SCAN is usually too narrow, so it needn't be nearer the real one than the gap without."], "caution": "Some of these results are doubtful; see the notes after them.", "structure": {"cell": {"a": 10.465, "b": 6.041, "c": 6.094, "beta": 125.32}, "sites": [["Ba", "4i", 0.2489, 0, 0.7459], ["Bi", "2a", 0, 0, 0], ["Sb", "2d", 0, 0.5, 0.5], ["O", "4i", 0.2692, 0, 0.2141], ["O", "8j", 0.0294, 0.2666, 0.2999]], "relaxed_in": "r²SCAN", "starting_structure": "a measured one from the Crystallography Open Database"}, "values": {"host_band_gap_eV": 2.81, "stable_charges": [0], "transition_levels": [], "formation_energy_with_fermi_level_at_valence_band_top_eV": {"0": 0.08, "-1": 3.45, "-2": 5.88}, "formation_energy_with_fermi_level_in_mid_gap_eV": 0.08, "growth_for_these_energies": {"favours_the_defect": "most", "chemical_potentials_from_elements_at_0_K_eV": {"Sm": -8.32, "Bi": -1.72}, "in_equilibrium_with": ["solid Ba₂SmSbO₆ from the Materials Project"]}}, "ground_state": {"method": "r²SCAN", "program": "our DFT code", "energy_above_hull_meV_per_atom": 0, "magnetic_order": "none"}, "notes_on_the_results": {"notes": ["Aligned by the mean electrostatic potential, HSE06's valence-band top lies 0.41 eV below r²SCAN's, and its conduction-band bottom 0.14 eV above r²SCAN's, whose gap is 2.25 eV with the supercell's settings. These values leave out spin–orbit coupling, which narrows the ground state's gap by 0.26 eV. Unless it is said below, a deep level stays put while those edges move, so its depth changes by that edge's shift.", "The defect is neutral at every Fermi level, with no level in the gap. No negative state was found to be stable in the gap (though the crossing (0/−2) lies only 0.09 eV inside the conduction band).", "At a charge of 0, it has 6 O at 2.29 Å, where Bi had 6 O at 2.32 Å.", "With the Fermi level at the valence-band top, the formation energy is 1.76 eV at a charge of +2. By these runs that charge is never stable, and in a larger cell the defect may not keep it.", "At a charge of −1, where it isn't stable, the last carriers may be the band's own, which only so small a cell holds near the defect. An electron that might trap itself beside it wasn't sought. Only the nearest neighbours are listed, so longer bonds may be left out. In such a compound of Bi, HSE06's gap may be too wide as well as too narrow, and the levels' depths err with it. The edges' error also passes into the formation energies of charged states, and of those with a shallow or localised carrier.", "The remaining notes are on the crystal's structure and ground state.", "Without spin–orbit coupling, a wide gap in r²SCAN of an oxide of Bi is typically within about 10% of the measured edge of absorption."]}, "run_times": {"this_property": ["Our DFT code, r²SCAN single point (10 atoms, 4×4×4 k-mesh): 8 s on 4 vCPUs (AMD EPYC).", "Our DFT code, HSE06 single point with band energies (10 atoms, 4×4×4 k-mesh, bands at 3 k-points): 40 s on 16 vCPUs (AMD EPYC).", "Our DFT code, r²SCAN single point with band energies (10 atoms, 5×5×5 k-mesh, bands at 4 k-points): 10 s on 4 vCPUs (AMD EPYC).", "Our DFT code, r²SCAN DFPT Γ-point phonons, permittivity and Born charges with their ground state (10 atoms, 4×4×4 k-mesh, further k-points of its own for the field's response): 22 s on 16 vCPUs (AMD EPYC).", "pydefect, finite-size charge corrections, 17 runs: 2 to 3 s each on 4 vCPUs, summing to 40 s.", "Its runs, timed or not, include those on the perfect crystal, and any on an element, but not those behind its hull of competing phases."]}}